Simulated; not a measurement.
{"formula": "K2Fe2Br7", "space_group": "P-1", "property": "refractive index and optical absorption", "method": {"name": "r²SCAN+U+rVV10 by independent particles, moved to HSE06's gap, without excitons, local fields, phonons or spin–orbit coupling", "program": "dft", "known_error": "We have no test on magnets, and in our tests on 54 other crystals with direct gaps over 1.2 eV, it missed the refractive index measured below the gap by 3% on average."}, "notes": ["In a magnet one shift for all transitions is crude, and those within an ion's own shell, which colour many such crystals, are missing.", "The onsets share the error of HSE06's gap. In our tests on 44 magnetic insulators of 3d metals, HSE06 missed the measured gap, mostly an edge of absorption, by 0.7 eV on average, and was usually too wide.", "Coordinates of k are in the reciprocal axes of the conventional cell.", "The remaining notes are on the crystal's structure and ground state.", "In our tests on five chlorides and bromides, the gap in r²SCAN with a U was up to 1.5 eV too narrow.", "r²SCAN+U+rVV10 can choose the wrong magnetic order, or give one to a crystal that really has none.", "With a U, an order of the d orbitals can distort a crystal far more than it really does."], "caution": "The crystal's structure or ground state is in some doubt; see the notes after the results.", "structure": {"cell": {"a": 7.12, "b": 10.46, "c": 11.088, "alpha": 69.47, "beta": 78.13, "gamma": 71.24}, "sites": [["K", "2i", 0.1514, 0.4374, 0.2929], ["K", "2i", 0.2639, 0.0075, 0.7482], ["Fe", "2i", 0.1956, 0.8563, 0.4551], ["Fe", "2i", 0.3609, 0.2866, 0.9009], ["Br", "2i", 0.0423, 0.1166, 0.3374], ["Br", "2i", 0.044, 0.2432, 0.9454], ["Br", "2i", 0.0577, 0.6958, 0.4099], ["Br", "2i", 0.3454, 0.4982, 0.7307], ["Br", "2i", 0.3965, 0.8976, 0.1658], ["Br", "2i", 0.4702, 0.3045, 0.0802], ["Br", "2i", 0.487, 0.186, 0.4739]], "relaxed_in": "r²SCAN+U+rVV10 (U = 2.5 eV on Fe)", "starting_structure": "a calculated one from the Alexandria database"}, "values": {"refractive_index_at_long_wavelengths": 1.81, "electronic_permittivity": 3.28, "refractive_index_at_589_nm": 1.9, "refractive_index_at_589_nm_by_polarisation": {"at 33° from c": 1.88, "at 51° from a": 1.9, "at 38° from b": 1.92}, "birefringence_at_long_wavelengths": 0.015, "birefringence_at_589_nm": 0.036, "abbe_number": null, "onset_of_direct_absorption_at_1_per_μm_eV": 2.74, "onset_above_band_gap_eV": 0.7, "onset_of_direct_absorption_at_10_per_μm_eV": 3.24, "direct_absorption_at_589_nm_per_μm": 0, "efficiency_of_an_ideal_solar_cell_0.5_μm_thick_by_direct_absorption_percent": 5.6}, "ground_state": {"method": "r²SCAN+U+rVV10", "program": "dft", "energy_above_hull_meV_per_atom": 38, "magnetic_order": "ferrimagnetic"}, "notes_on_the_results": {"notes": ["Every transition is moved up by 0.76 eV, which makes the least direct gap 2.72 eV, as in HSE06. The band gap in HSE06 is 2.04 eV, and without a phonon or the flip of a spin nothing is absorbed between the two.", "The transition across r²SCAN+U+rVV10's least direct gap, at the zone-boundary point k = (0.5, 0.5, 0), is weak: its Kane energy 2|p|²/m is 0.02 eV, as a mean over polarisations. That is summed over the 2 transitions within about 0.03 eV of the lowest. No transition at that point up to 3.0 eV higher has a mean Kane energy of 1 eV.", "Some polarisation reaches 1 per μm at 2.72 eV, and at 2.95 eV all of them do, a spread of 0.23 eV. The first polarisation lies at 34° from b and the last at 35° from a, 87° apart.", "Up to 10 eV, the mean ε₂, smoothed by 0.1 eV, has peaks of 1.6 at 3.5 eV, 1.3 at 5.3 eV and 1.5 at 6.4 eV.", "The mean index rises by 0.1086 from 656 to 486 nm, for an Abbe number of 8.3, which doesn't count, since the crystal absorbs at or near those wavelengths.", "Sunlight (AM1.5G) offers 13.7 mA/cm² above the band gap of 2.04 eV, of which a film 500 nm thick on a mirror, with no reflection at its front, absorbs 3.6 by direct transitions. With only the radiative loss of a perfect absorber with that gap, a film's efficiency would be 5.6%.", "The remaining notes are on the crystal's structure and ground state.", "The crystal's relaxation began in space group C2/m with 11 atoms in the primitive cell, and didn't keep that symmetry.", "Against the structure on which the magnetic orders were first compared, the lowest one's relaxation strains the crystal by up to 13.0% and shifts atoms by up to 1.66 Å."]}, "run_times": {"this_property": ["HSE06 single point with band energies (22 atoms, 12 k-points, bands at 9 k-points, spin-polarised): 1.9 min on 32 vCPUs (Intel Xeon).", "r²SCAN+U+rVV10 single point with independent-particle optics (22 atoms, 60 k-points, 30-point k-mesh for the optics, 245 bands, k·p interpolation between the k-points, spin-polarised): 2.0 min on 16 vCPUs (Intel Xeon).", "r²SCAN+U+rVV10 single point with independent-particle optics (22 atoms, 60 k-points, 1 k-point for the optics, 64 empty bands, spin-polarised): 3.7 min on 16 vCPUs (Intel Xeon).", "Together these used 2.5 vCPU-hours."]}}